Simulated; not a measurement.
{"formula": "LaNiRuSi2", "space_group": "I-4m2", "property": "surface energy and work function", "of": {"face": "(0 0 1)", "termination": "half a plane of La, with Si at 1.40 Å beneath it as cut"}, "method": {"name": "r²SCAN on a slab", "program": "dft", "known_error": "In our r²SCAN tests, work functions were 0.2 eV too low on average and up to 0.7 (37 faces of 16 crystals), and five elements' mean surface energies within 21% of measurement; compounds' are untested."}, "notes": ["The slab has no spin, so any moment that Ni would take up at the face is left out.", "The surface stress is rough: in our test on one face of a metal, it went from 0.8 to 1.9 N/m with the mesh and the thickness.", "The cut leaves half of one plane on each side, and a face that ends in a whole plane can have very different values.", "The cut breaks 24.6 La–Si (3.18 Å), 12.3 La–La (4.04 Å), 12.3 La–Ni (3.31 Å) and 12.3 La–Ru (3.31 Å) bonds per nm², for the two new faces together.", "The slab is bare and stoichiometric. A learned potential (PET-OMat) chose its cut and starting positions, from which r²SCAN relaxed it. A reconstruction may have been missed, and no other thickness was tried."], "values": {"surface_energy_J_per_m2": 1.45, "work_function_eV": 1.93, "tensile_surface_stress_averaged_over_directions_N_per_m": 1.1, "outer_atoms_move_out_from_slab_middle_A": {"La": -0.33}}, "structure": {"cell": {"a": 4.035, "c": 10.475}, "sites": [["La", "2a", 0, 0, 0], ["Ni", "2c", 0, 0.5, 0.25], ["Ru", "2d", 0, 0.5, 0.75], ["Si", "4e", 0, 0, 0.3661]], "relaxed_in": "r²SCAN", "starting_structure": "a calculated one from the Alexandria database", "slab": {"atoms": 30, "thickness_A": 15.7, "surface_cell": {"a": 5.71, "b": 5.71, "gamma": 90.0}}}, "ground_state": {"method": "r²SCAN", "program": "dft", "energy_above_hull_meV_per_atom": 36, "magnetic_order": "none"}, "notes_on_the_results": {"notes": ["Another cut of this face gives 1.37 J/m², as the mean of its two sides.", "Another cut of this face gives 1.44 J/m², as the mean of its two sides."]}, "run_times": {"this_property": ["The learned potential PET-OMat, first guess at the structure, which DFT may not use (5 atoms): 7 s on 4 vCPUs (Intel Xeon).", "The learned potential PET-OMat, screening and relaxations of candidate slabs, 3 runs (at most 112 atoms): from 25 s (1 face) to 2.6 min (12 faces) on 16 vCPUs, summing to 4.0 min.", "r²SCAN relaxation in a fixed cell, 6 runs (cell with vacuum): from 32 s (15 atoms, 81 k-points, 5 steps) to 2.2 min (30 atoms, 45 k-points, 5 steps) on 16 vCPUs (Intel Xeon), summing to 8.5 min.", "r²SCAN single point, 8 runs: from 40 s (15 atoms, 196 k-points, cell with vacuum) to 2.0 min (30 atoms, 98 k-points, cell with vacuum) on 16 vCPUs (Intel Xeon), summing to 9.7 min.", "r²SCAN single point, 3 runs (5 atoms): from 82 s (2,548 k-points) to 2.9 min (2,450 k-points) on 4 vCPUs (Intel Xeon), summing to 6.5 min.", "Together these used 6.4 vCPU-hours.", "These runs were for 6 cuts of its faces together."]}}